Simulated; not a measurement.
{"title": "BH₃(g) → BH₂* + H*, at neighbouring atoms of two dimers in one row (bare Si and bare Si) on Si(001)-2×1", "sort": "dissociative adsorption", "process": "epitaxy on Si from the vapour, or its doping, pretreatment or contamination", "equation": "BH₃(g) → BH₂* + H*", "surface": "Si(001)-2×1: rows of dimers, eight to a cell. It is clean. The site is neighbouring atoms of two dimers in one row (Si and Si), which are bare. In the equation, * marks a group on the surface.", "molecules": ["borane"], "series": [{"series": "dissociative adsorption, as the reaction changes (crystal: Si; face: (001)-2×1; cover of the other sites: none; at neighbouring atoms of two dimers in one row (bare Si and bare Si))", "what_changes": "the reaction", "here": "BH₃(g) → BH₂* + H*"}, {"series": "dissociative adsorption, as the site changes (reaction: BH₃(g) → BH₂* + H*; crystal: Si; face: (001)-2×1; cover of the other sites: none)", "what_changes": "the site", "here": "at neighbouring atoms of two dimers in one row (bare Si and bare Si)"}, {"series": "dissociative adsorption, as the crystal changes (reaction: BH₃(g) → BH₂* + H*; face: (001)-2×1; cover of the other sites: none; site: neighbouring atoms of two dimers in one row)", "what_changes": "the crystal", "here": "Si, at neighbouring atoms of two dimers in one row (bare Si and bare Si)"}, {"series": "dissociative adsorption, as the cover of the other sites changes (reaction: BH₃(g) → BH₂* + H*; crystal: Si; face: (001)-2×1; at neighbouring atoms of two dimers in one row (bare Si and bare Si))", "what_changes": "the cover of the other sites", "here": "none"}, {"series": "dissociative adsorption, as the site's atoms change (reaction: BH₃(g) → BH₂* + H*; crystal: Si; face: (001)-2×1; cover of the other sites: none; site: neighbouring atoms of two dimers in one row)", "what_changes": "the site's atoms", "here": "at neighbouring atoms of two dimers in one row (bare Si and bare Si)"}], "method": {"slab": "The slab has 7 atomic layers, and was built at the bulk's r²SCAN+rVV10 lattice constants. Its lowest two layers are held, as is the underside's ending of H. The top's reconstruction and cover were chosen, and weren't tested against others. For this record DFT relaxed all but the 64 held atoms of the slab's 144 (Si₁₁₂H₃₂), in a periodic cell of 15.37 by 15.37 Å at 90° (2.36 nm²) that is 25 Å high.", "dft": "Plane-wave PAW DFT in our DFT code, with a cutoff of 510 eV (around which the plane waves fade out), the single k-point (0.25, 0.25), Gaussian smearing of 0.02 eV and a dipole correction. Each gas is one molecule in a box, at the same cutoff. Structures were converged on r²SCAN+rVV10's own forces, to 0.03 eV/Å unless a doubt says otherwise, by our optimiser, in which a learned potential only chooses the next point. Each energy is then a single point with a search for lower electronic states, magnetic ones included. The values in HSE06-D3(BJ), rev-vdW-DF2 and RPBE are such single points on r²SCAN+rVV10's structures, and not those methods' own minima or saddles. RPBE has no dispersion term, so can put a state that dispersion binds, as it does a large adsorbed molecule, far too high.", "search": "Paths were searched with the potential PET-MAD (PET-MAD-S 1.6, learned from r²SCAN without spin), with D3(BJ) added. From 2 choices of reacting atoms it relaxed 99 poses with the bonds half made, tried to climb from 5 of them to saddles, and drove the bonds from 10 other starts, and found 11 paths, repeats included. 3 of the lowest paths were then tried in DFT. The record gives one that runs downhill from the gas if there is one, and otherwise the lowest, preferring those without side reactions. Each saddle has a negative curvature in DFT, and was followed down on both sides. A lower path, or another reaction altogether, may exist. Any barrier between the gas and the path's start wasn't searched for in DFT.", "zero_point_terms": "They are harmonic, from the vibrations of 11 atoms at and around the reacting bonds, with all the others held. Each is for r²SCAN+rVV10's own states, and needn't suit a method whose value is between others.", "warnings": "The optimiser's points go through the program's interface for dynamics, which can warn of a trajectory's energy whenever the search jumps to an unrelated structure. A real change of electronic state at a given structure shows against its single point, and is then listed as a doubt."}, "known_errors": ["This sort of step missed our check against measurements. Against 3 measured activation energies of hydrides' and HCl's sticking on Si(001) and Ge(001), with zero-point terms added and the lowest of our mechanisms for each, r²SCAN+rVV10 was off by 0.33 eV on average (98% of their mean size), and too low in each. On the same structures the error was 0.26 eV (77%) in HSE06-D3(BJ), 0.21 eV (62%) in rev-vdW-DF2, 0.19 eV (57%) in RPBE. An apparent activation energy of sticking is only a rough measure of the saddle's energy from the gas.", "In 94 random steps of this kind, a second search with two to four times the tries found a path more than 0.1 eV lower, or one with no barrier, in 6, where barriers averaged 1.0 eV. Six slower ones hadn't ended, and neither search can find a mechanism that wasn't among its routes.", "On our structures, mostly of non-metals, VASP's single points repeated 133 of r²SCAN+rVV10's barriers to 0.008 eV on average (1% of their mean size), and 159 reaction energies to 0.012 eV (1%). A finer k-mesh moved such values by under 0.01 eV on average (under 1%), and by 0.17 eV at most.", "Energies are electronic ones, extrapolated to no smearing, with no zero-point, thermal or entropy terms and no spin–orbit coupling. They hold for this slab and coverage, and the slab's size wasn't varied for this case."], "doubts": ["Some of these results are doubtful; see the notes after them."], "reacting_bonds": {"site_and_mechanism": "BH₂ goes to a surface Si atom and H to the other", "bonds_to_form": ["B145–Si11", "H146–Si15"], "bonds_to_break": ["B145–H146"]}, "outcome": "One saddle was found on the path.", "values": [{"quantity": "barrier, for a later part of the step", "definition": "The energy of the saddle less that of the adsorbed complex. The path itself starts 0.78 eV above the latter, and no barrier between those two was calculated.", "eV": {"r²SCAN+rVV10": 0.8, "HSE06-D3(BJ)": 0.81, "rev-vdW-DF2": 0.69, "RPBE": 0.72}, "agreement": "The slab's 3 methods with dispersion span 0.12 eV, or 15% of r²SCAN+rVV10's value.", "zero_point_term_to_add_eV": {"r²SCAN+rVV10": -0.07}}, {"quantity": "saddle's energy from the gas, for a later part of the step", "definition": "The energy of the saddle less that of the reactants apart. It's negative where the saddle lies below the gas's level.", "eV": {"r²SCAN+rVV10": -1.39, "HSE06-D3(BJ)": -1.32, "rev-vdW-DF2": -1.26, "RPBE": -0.92}, "agreement": "The slab's 3 methods with dispersion agree on the sign, and span 0.13 eV, or 9% of r²SCAN+rVV10's value. RPBE, without dispersion, has the same sign as r²SCAN+rVV10.", "zero_point_term_to_add_eV": {"r²SCAN+rVV10": 0.03}}, {"quantity": "reverse barrier, for a part of the step", "definition": "The energy of the saddle less that of the path's end.", "eV": {"r²SCAN+rVV10": 0.67, "HSE06-D3(BJ)": 0.63, "rev-vdW-DF2": 0.41, "RPBE": 0.37}, "agreement": "The slab's 3 methods with dispersion span 0.26 eV, or 39% of r²SCAN+rVV10's value.", "zero_point_term_to_add_eV": {"r²SCAN+rVV10": -0.05}}, {"quantity": "adsorption energy", "definition": "The energy of the adsorbed complex less that of the reactants apart. It's negative where the gas binds, before it reacts. Only places near the reacting sites were searched.", "eV": {"r²SCAN+rVV10": -2.19, "HSE06-D3(BJ)": -2.14, "rev-vdW-DF2": -1.95, "RPBE": -1.64}, "agreement": "The slab's 3 methods with dispersion agree on the sign, and span 0.24 eV, or 11% of r²SCAN+rVV10's value. RPBE, without dispersion, has the same sign as r²SCAN+rVV10.", "zero_point_term_to_add_eV": {"r²SCAN+rVV10": 0.1}}, {"quantity": "reaction energy", "definition": "The energy of the path's end less that of the reactants apart. It's negative where the step releases energy. The product is the minimum in which this path ends, and may not be the lowest.", "eV": {"r²SCAN+rVV10": -2.06, "HSE06-D3(BJ)": -1.96, "rev-vdW-DF2": -1.68, "RPBE": -1.29}, "agreement": "The slab's 3 methods with dispersion agree on the sign, and span 0.38 eV, or 18% of r²SCAN+rVV10's value. RPBE, without dispersion, has the same sign as r²SCAN+rVV10.", "zero_point_term_to_add_eV": {"r²SCAN+rVV10": 0.08}}, {"quantity": "reaction energy to the lowest product found", "definition": "The same equation's energy, to the lowest product of a separate search over sites and conformers, which a learned potential proposed and DFT relaxed. No path to that product was calculated. This case's series take this value. Its route or site, before it relaxed: BH₂ goes to a surface Si atom and H to the other. In it Si11 is bonded to H146, Si27, Si23 and Si12; Si15 is bonded to B145, Si31, Si27 and Si16; B145 is bonded to H147, H148, Si15 and Si16; H146 is bonded to Si11.", "eV": {"r²SCAN+rVV10": -2.64, "HSE06-D3(BJ)": -2.43, "rev-vdW-DF2": -2.27, "RPBE": -1.91}, "agreement": "The slab's 3 methods with dispersion agree on the sign, and span 0.37 eV, or 14% of r²SCAN+rVV10's value. RPBE, without dispersion, has the same sign as r²SCAN+rVV10."}], "notes": ["No rate is given, since the barrier or the vibrations that were calculated don't support one.", "HSE06-D3(BJ)'s values are less sure, since the program warned of the surface before the step, the saddle, the path's end and the adsorbed complex (dispersion reference change)."], "states": {"about": "All of these are r²SCAN+rVV10's, unless a key names another method. An atom's number is its place in the cell, and a bonded neighbour is any atom within about 1.3 times the sum of the covalent radii, which at a saddle can be a mere contact. Energies count from the surface before the step, with any arriving gas far away. An imaginary wavenumber is from DFT's curvature along a direction that the optimiser's model gave, so its size is a lower limit. Stiff vibrations are the harmonic ones above 1300 cm⁻¹, of the atoms around the reacting bonds alone. Bader's charges are left out where their basins were doubtful, and on a slab with covalent bonds between like atoms, where their signs can mislead. Löwdin's are on another scale, and are too positive by the electrons that their orbitals miss, as their mean shows. Atoms' moments are Hirshfeld's. A slab's gap and edges are those of the whole thin slab at its k-points, surface states and underside included, so they aren't the material's own. Those points omit Γ, so they can overstate even the slab's gap, and serve only to compare states. Where a molecule has no bound empty level, its LUMO is a state of its box. The dipole is the whole cell's, and is positive where its positive end is on top.", "in_order": [{"state": "the surface before the step", "is": "a minimum", "bonded_neighbours_Å": {"Si11": "Si12 2.34, Si23 2.39, Si27 2.39", "Si15": "Si27 2.33, Si31 2.33, Si16 2.34"}, "loewdin_charges_e": {"Si11": -0.12, "Si15": 0.24, "mean of all atoms": 0.04}, "gap_eV": {"r²SCAN+rVV10": 0.58, "HSE06-D3(BJ)": 0.96}, "band_edges_from_the_vacuum_eV": {"r²SCAN+rVV10": {"highest_filled": -5.34, "lowest_empty": -4.76}, "HSE06-D3(BJ)": {"highest_filled": -5.51, "lowest_empty": -4.55}}, "dipole_e_Å": -0.33}, {"state": "the arriving gas", "is": "a molecule of BH₃", "lengths_Å": {"B145–H146": 1.19}, "stiff_vibrations_per_cm": [2560, 2691, 2692], "bonded_neighbours_Å": {"B145": "H147 1.19, H148 1.19, H146 1.19", "H146": "B145 1.19"}, "loewdin_charges_e": {"B145": 0.02, "H146": 0.06, "mean of all atoms": 0.05}, "homo_lumo_gap_eV": {"r²SCAN+rVV10": 6.27, "HSE06-D3(BJ)": 7.17}}, {"state": "the adsorbed complex", "is": "a minimum off the path, the lowest that was found with the gas whole, which may lie at another site", "energy_eV": -2.19, "lengths_Å": {"B145–H146": 1.2, "B145–Si16": 2.03, "H147–Si15": 1.61}, "stiff_vibrations_per_cm": [1320, 1712, 2531, 2627], "bonded_neighbours_Å": {"Si15": "H147 1.61, B145 2.28, Si27 2.35, Si31 2.35, Si16 2.36", "Si16": "B145 2.03, Si32 2.34, Si28 2.34, Si15 2.36", "B145": "H146 1.20, H148 1.20, H147 1.42, Si16 2.03, Si15 2.28", "H146": "B145 1.20", "H147": "B145 1.42, Si15 1.61"}, "loewdin_charges_e": {"Si15": 0.3, "Si16": 0.16, "B145": -0.47, "H146": 0.09, "H147": 0.09, "mean of all atoms": 0.04}, "gap_eV": {"r²SCAN+rVV10": 0.64, "HSE06-D3(BJ)": 1.02}, "dipole_e_Å": -0.37, "other_bonds_since_the_reactants": "Si15–B145, Si15–H147 and Si16–B145 formed"}, {"state": "the path's start", "is": "a minimum", "energy_eV": -1.4, "lengths_Å": {"B145–Si11": 2.08, "H146–Si15": 1.65, "B145–H146": 1.48}}, {"state": "the saddle", "is": "a saddle", "energy_eV": -1.39, "lengths_Å": {"B145–Si11": 2.06, "H146–Si15": 1.59, "B145–H146": 1.71}, "angles_deg": {"H146–B145–Si11": 108, "B145–H146–Si15": 130}, "imaginary_wavenumber_per_cm": 293, "stiff_vibrations_per_cm": [1688, 2551, 2653], "bonded_neighbours_Å": {"Si11": "B145 2.06, Si27 2.34, Si12 2.37, Si23 2.40", "Si15": "H146 1.59, Si27 2.34, Si31 2.41, Si16 2.43", "B145": "H147 1.19, H148 1.20, Si11 2.06", "H146": "Si15 1.59"}, "loewdin_charges_e": {"Si11": 0.17, "Si15": 0.22, "B145": -0.29, "H146": -0.01, "mean of all atoms": 0.04}, "gap_eV": {"r²SCAN+rVV10": 0.53, "HSE06-D3(BJ)": 0.87}, "dipole_e_Å": -0.32}, {"state": "the path's end", "is": "a minimum", "energy_eV": -2.06, "lengths_Å": {"B145–Si11": 1.92, "H146–Si15": 1.49, "B145–H146": 3.16}, "stiff_vibrations_per_cm": [2192, 2528, 2656], "bonded_neighbours_Å": {"Si11": "B145 1.92, Si23 2.34, Si12 2.36, Si27 2.53", "Si15": "H146 1.49, Si31 2.34, Si27 2.36, Si16 2.40", "B145": "H147 1.19, H148 1.20, Si11 1.92, Si27 2.36", "H146": "Si15 1.49"}, "loewdin_charges_e": {"Si11": 0.3, "Si15": 0.21, "B145": -0.45, "H146": -0.04, "mean of all atoms": 0.04}, "moments_muB": {"cell": 0.0, "Si16": -0.56, "Si12": 0.54}, "gap_eV": {"r²SCAN+rVV10": 0.62, "HSE06-D3(BJ)": 0.98}, "dipole_e_Å": -0.32, "other_bonds_since_the_reactants": "Si27–B145 formed"}]}, "structures": {"about": "Positions in Å of the reacting groups and the atoms that hold them, with the vacuum along +z. The slab is periodic in its plane, so two bonded atoms may be printed a cell apart. The minima and saddles are r²SCAN+rVV10's.", "the path's start": "Si11 8.36 7.94 15.03; Si12 10.66 7.72 14.52; Si15 8.55 11.33 14.86; Si16 10.93 11.44 15.30; Si23 7.73 5.91 13.90; Si27 7.85 9.60 13.47; Si31 7.78 13.43 13.93; B145 7.75 9.15 16.61; H146 7.97 10.55 16.19; H147 8.40 9.19 17.61; H148 6.56 9.20 16.67", "the saddle": "Si11 8.37 7.91 15.01; Si12 10.68 7.72 14.52; Si15 8.52 11.35 14.90; Si16 10.92 11.46 15.30; Si23 7.73 5.89 13.88; Si27 7.85 9.62 13.50; Si31 7.79 13.43 13.92; B145 7.77 9.03 16.63; H146 7.91 10.68 16.21; H147 8.48 9.19 17.57; H148 6.58 9.14 16.74", "the path's end": "Si11 8.52 7.54 15.04; Si12 10.88 7.65 14.92; Si15 8.36 11.62 14.99; Si16 10.76 11.55 14.96; Si23 7.80 5.77 13.70; Si27 7.72 9.64 13.87; Si31 7.81 13.55 13.77; B145 7.29 8.66 15.98; H146 7.87 11.74 16.38; H147 7.67 9.45 16.79; H148 6.11 8.45 15.84"}, "notes_on_the_results": {"doubts": ["The path's start lies 0.78 eV above the adsorbed complex. No path up to it was converged, so a higher saddle may lie there. Or a much easier way may start from that complex.", "At the path's start B145–H146 parted already. No saddle was located for that, and one may lie higher.", "The program warned of the lowest product in HSE06-D3(BJ) (dispersion reference change).", "A lower electronic state turned up at the path's end, and was relaxed there. The path itself was followed in a higher one."]}, "run_times": ["relaxations with the learned potential PET-MAD and D3(BJ) (144 atoms): 34 s on 8 vCPUs (AMD EPYC).", "r²SCAN+rVV10 relaxation in our DFT code, with the learned potential PET-MAD choosing the steps, 9 runs (144 to 148 atoms): 44 to 571 s each on 16 vCPUs (AMD EPYC, Intel Xeon).", "r²SCAN+rVV10 single point in our DFT code, with a search for lower electronic states, 12 runs (144 to 148 atoms): 110 to 652 s each on 16 vCPUs (AMD EPYC, Intel Xeon, Intel Xeon 6975P-C).", "search for the step's paths with the learned potential PET-MAD and D3(BJ) (148 atoms): 938 s on 16 vCPUs (AMD EPYC).", "r²SCAN+rVV10 relaxation of a molecule in our DFT code, with the learned potential PET-MAD choosing the steps (4 atoms): 18 s on 8 vCPUs (AMD EPYC).", "r²SCAN+rVV10 single point of a molecule in our DFT code, with a search for lower electronic states (4 atoms): 20 s on 8 vCPUs (AMD EPYC).", "r²SCAN+rVV10 search for saddles and their ends in our DFT code, with the learned potential PET-MAD choosing the steps (148 atoms): 1,806 s on 16 vCPUs (AMD EPYC).", "rev-vdW-DF2 single point of a molecule in our DFT code, with a search for lower electronic states (4 atoms): 9 s on 8 vCPUs (AMD EPYC).", "RPBE single point of a molecule in our DFT code, with a search for lower electronic states (4 atoms): 6 s on 8 vCPUs (AMD EPYC).", "HSE06-D3(BJ) single point of a molecule in our DFT code, with a search for lower electronic states (4 atoms): 12 s on 8 vCPUs (AMD EPYC).", "rev-vdW-DF2 single point in our DFT code, with a search for lower electronic states, 2 runs (144 to 148 atoms): 54 to 208 s each on 16 vCPUs (AMD EPYC, Intel Xeon).", "RPBE single point in our DFT code, with a search for lower electronic states, 2 runs (144 to 148 atoms): 43 to 140 s each on 16 vCPUs (AMD EPYC, Intel Xeon 6975P-C).", "HSE06-D3(BJ) single point in our DFT code, with a search for lower electronic states (144 atoms): 22 s on one H200.", "rev-vdW-DF2 single points on 3 structures in our DFT code, with a search for lower electronic states (148 atoms): 235 s on 16 vCPUs (AMD EPYC).", "RPBE single points on 3 structures in our DFT code, with a search for lower electronic states (148 atoms): 198 s on 16 vCPUs (AMD EPYC).", "HSE06-D3(BJ) single points on 3 structures in our DFT code, with a search for lower electronic states (148 atoms): 69 s on one H200.", "r²SCAN+rVV10 force constants by finite differences in our DFT code, 4 runs (144 to 148 atoms): 349 to 2,459 s each on 16 vCPUs (AMD EPYC).", "r²SCAN+rVV10 force constants by finite differences in our DFT code (4 atoms): 39 s on 8 vCPUs (AMD EPYC).", "search for the lowest product with the learned potential PET-MAD and D3(BJ) (148 atoms): 286 s on 16 vCPUs (Intel Xeon).", "HSE06-D3(BJ) single point in our DFT code, with a search for lower electronic states (148 atoms): 644 s on 16 vCPUs (AMD EPYC)."]}